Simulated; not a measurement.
{"formula": "V3Rh2Pt", "space_group": "P4/mmm", "property": "magnetic ground state among collinear orders", "method": {"name": "r²SCAN", "program": "dft", "known_error": "On metals of V to Ni other than oxides and halides in our tests, it told rightly whether a magnet has a net moment or is an antiferromagnet in 82 of 96, made strong magnets' net moments 14% too large on average, and gave moments to 13 of 22 that have no magnetic order. Its competing phases and elements may have used any of our builds. Put on one zero, their energies agreed within 0.13 meV per atom in nine of ten, but about one magnetic run in fifty ended in another state."}, "notes": ["The moments are spins alone, and a site's is that within a sphere whose radius is about 0.4 of its atom's shortest bond.", "A label such as V1 counts that element's sites, in the structure's order.", "The values with spin–orbit coupling rest on a further run, with no atom moved and the spins started along c. All the others leave it out.", "Plain r²SCAN's moments in the antiferromagnetic metals that we tested were about right where the measured ones are large, but 1 to 2 μB too high where those are about 2 μB or less. Plain r²SCAN also gives moments, small or large, to many metals that have no magnetic order."], "caution": "Some of these results are doubtful; see the notes after them.", "values": {"magnetic_order": "antiferromagnetic", "kind_of_order_is_decided_in_this_method": true, "net_moment_μB_per_formula_unit": 0.0, "site_moments_μB": {"V1": [0.19, -0.19], "V2": [0.8, -0.8]}, "with_spin_orbit": {"sizes_of_spin_moments_μB": {"V": {"from": 0.07, "to": 0.78}}, "net_spin_moment_μB_per_formula_unit": 0.26}, "without_it_on_the_same_k_points": {"sizes_of_spin_moments_μB": {"V": {"from": 0.07, "to": 0.79}}, "net_spin_moment_μB_per_formula_unit": 0.26}, "list_of_orders": [{"order": "the ground state's order (spins opposed in all of the V1–V1 pairs at 2.71 Å and none of the V2–V2 pairs at 3.86 Å)", "energy_meV_per_magnetic_atom": -21}, {"order": "spins opposed in all of the V1–V1 pairs at 2.71 Å and all of the V2–V2 pairs at 3.86 Å", "energy_meV_per_magnetic_atom": -12.6}, {"order": "no moments", "energy_meV_per_magnetic_atom": -1.9}, {"order": "parallel spins (0.7 μB on only 1/3 of the V)", "energy_meV_per_magnetic_atom": 0}]}, "structure": {"cell": {"a": 2.716, "c": 11.144}, "sites": [["V", "1a", 0, 0, 0], ["V", "2g", 0, 0, 0.3262], ["Rh", "2h", 0.5, 0.5, 0.1619], ["Pt", "1d", 0.5, 0.5, 0.5]], "relaxed_in": "r²SCAN", "starting_structure": "a calculated one from the Alexandria database"}, "ground_state": {"method": "r²SCAN", "program": "dft", "energy_above_hull_meV_per_atom": 45}, "notes_on_the_results": {"notes": ["By their coarse meshes of k-points, the list's energies can be several meV off.", "Spins are opposed in all of the V2–V2 pairs at 2.72 Å and in none at 3.84 Å. The spins form alternating (110) layers, 1.9 Å apart.", "This is the lowest state found from 15 collinear starts. The list's distances and energies, per magnetic atom, are from rougher runs with fewer k-points, on the structure relaxed from parallel spins. With the two compared states relaxed and with the full k-points, this state lies 19.3 meV per magnetic atom below parallel spins. The list leaves out further states, from −1.2 up. The atoms that count as magnetic here are 2/3 of the V."]}}